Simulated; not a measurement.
{"formula": "Ca3SeS2", "space_group": "P-3m1", "property": "infrared spectrum", "method": {"name": "r²SCAN, from the harmonic vibrations at Γ and the Born charges", "program": "dft", "known_error": "In our tests of r²SCAN on 200 measured infrared and Raman lines of 41 crystals, half of the frequencies were within 1.6% and nine in ten within 7%, soft ones worst, but no intensity was compared with a measurement."}, "notes": ["By symmetry, the optical modes are 2A1g + 2Eg, seen in Raman spectra alone; and 3A2u + 3Eu, seen in infrared spectra alone.", "Only a few kinds of bond are examined in naming a mode's motion, so it may also stretch others.", "The lines are at their harmonic, transverse frequencies. Stability away from Γ wasn't calculated. Intensities are areas, averaged over directions and for a mole of the formula as it's written. A relative one has the largest as 100, and is null where symmetry forbids the line. Brackets give the direction of the field that is absorbed. Only the main shares of the kinetic energy are given.", "The remaining notes are on the crystal's structure and ground state.", "The gap in r²SCAN is typically 20 to 30% too narrow, by our tests."], "values": {"infrared_active_lines": 6, "strongest_line_cm-1": 218, "its_intensity_km_per_mol": 1469, "total_intensity_km_per_mol": 2404, "highest_polar_longitudinal_frequency_cm-1": 333, "lines": [{"frequency_cm-1": 111, "symmetry": "Eu (⊥ c)", "relative_intensity": 0, "raman_active": false, "kinetic_energy": "Se 42%, Ca 41%, S 17%"}, {"frequency_cm-1": 129, "symmetry": "Eg", "relative_intensity": null, "raman_active": true, "kinetic_energy": "Ca 70%, S 30%"}, {"frequency_cm-1": 159, "symmetry": "A2u (∥ c)", "relative_intensity": 4, "raman_active": false, "kinetic_energy": "Se 58%, Ca 31%"}, {"frequency_cm-1": 176, "symmetry": "Eu (⊥ c)", "relative_intensity": 8, "raman_active": false, "kinetic_energy": "Ca 70%, Se 28%", "motion": "stretches Ca–Se"}, {"frequency_cm-1": 197, "symmetry": "A1g", "relative_intensity": null, "raman_active": true, "kinetic_energy": "Ca 51%, S 49%"}, {"frequency_cm-1": 209, "symmetry": "Eg", "relative_intensity": null, "raman_active": true, "kinetic_energy": "S 70%, Ca 30%", "motion": "stretches Ca–S"}, {"frequency_cm-1": 216, "symmetry": "A2u (∥ c)", "relative_intensity": 47, "raman_active": false, "kinetic_energy": "Ca 52%, S 45%", "motion": "stretches Ca–S"}, {"frequency_cm-1": 218, "symmetry": "Eu (⊥ c)", "relative_intensity": 100, "raman_active": false, "kinetic_energy": "S 57%, Ca 42%", "motion": "stretches Ca–S"}, {"frequency_cm-1": 287, "symmetry": "A2u (∥ c)", "relative_intensity": 4, "raman_active": false, "kinetic_energy": "Ca 72%, S 19%", "motion": "stretches Ca–S"}, {"frequency_cm-1": 311, "symmetry": "A1g", "relative_intensity": null, "raman_active": true, "kinetic_energy": "S 51%, Ca 49%", "motion": "stretches Ca–S"}]}, "structure": {"cell": {"a": 4.083, "c": 10.008}, "sites": [["Ca", "1a", 0, 0, 0], ["Ca", "2d", "1/3", "2/3", 0.3255], ["Se", "1b", 0, 0, 0.5], ["S", "2d", "1/3", "2/3", 0.8372]], "relaxed_in": "r²SCAN", "starting_structure": "a calculated one from the Open Quantum Materials Database"}, "ground_state": {"method": "r²SCAN", "program": "dft", "energy_above_hull_meV_per_atom": 7, "magnetic_order": "none"}, "notes_on_the_results": {"notes": ["The Born charges, as means over directions and each element's atoms, are 2.33 for Ca, −2.24 for Se and −2.37 for S."]}, "run_times": {"this_property": ["r²SCAN DFPT Γ-point phonons, permittivity and Born charges with their ground state (6 atoms, 72 k-points, further k-points of its own for the field's response): 41 s on 4 vCPUs (Intel Xeon)."]}}